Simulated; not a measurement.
{"formula": "Sc2PtSb", "space_group": "Amm2", "property": "orbital make-up of the electronic states", "method": {"name": "r²SCAN, with Löwdin's projections of the states", "program": "our DFT code", "known_error": "In our tests on 61 crystals, our DFT code and VASP agreed within 0.05 eV on a centre and 1 point on a share nine times in ten, but another choice of orbitals often changes a share by 10 to 60% of itself, and typically moves a centre by 0.1 eV, or by 0.3 for an early metal's d and 0.7 for a metal's p."}, "notes": ["Our DFT code projects the states on free atoms' orbitals, made orthogonal by Löwdin's method, and our own script averages over energy, so counts and shares are approximate.", "A shell's centre is the mean energy of the middle 80% of its filled states, over all its element's atoms, and its marks are the means around their 10% and 90% points. Its count includes its share of the bonds, so a formally empty shell has one too.", "Energies are from the Fermi level, and states are counted down to −12 eV, or −17 for Sc 3d, Sb 5s and Sb 5p. A shell may have gaps between its marks, so its centre is a mean and needn't be a level. Weight in a distant band can pull a mark far out, and the centre too.", "Densities of states are of both spins, and are converged to about 5%, except beside narrow peaks and in dips. Those at the Fermi level are averaged over about 0.1 eV, so beside a steep edge they take in its tail.", "The rest of the states lies in shells that aren't named, such as most elements' outer s, or in no orbital, as between the atoms. Most metals' empty p shells aren't projected on, so their neighbours' counts and shares take in part of that weight.", "The d shell of Sc is wide enough to take in part of the neighbours' states, so its weight in the filled states and at the Fermi level can be too high.", "These states are calculated without spin–orbit coupling, which would split Pt 5d and Sb 5p."], "values": {"filled_shells": {"Sc 3d": {"electrons_per_atom": 1.8, "centre_eV": -2.48, "lower_mark_eV": -5.6, "upper_mark_eV": -0.5}, "Pt 5d": {"electrons_per_atom": 9.0, "centre_eV": -3.7, "lower_mark_eV": -4.8, "upper_mark_eV": -2.3}, "Sb 5s": {"electrons_per_atom": 1.6, "centre_eV": -10.44, "lower_mark_eV": -11.2, "upper_mark_eV": -6.5}, "Sb 5p": {"electrons_per_atom": 4.0, "centre_eV": -3.6, "lower_mark_eV": -5.7, "upper_mark_eV": -1.3}}, "states_at_the_fermi_level_per_eV_per_atom": 0.38, "mean_states_per_eV_per_atom_in_ranges_from_the_fermi_level": {"−1.5 to 0 eV": 0.44, "−0.3 to 0 eV": 0.32, "0 to 0.3 eV": 0.52, "0 to 1.5 eV": 0.82}, "shares_at_the_fermi_level_percent": {"Sc 3d": 69, "Pt 5d": 8, "Sb 5p": 4, "the rest": 19}, "states_at_the_fermi_level_per_eV_per_atom_of_its_element": {"Sc 3d": 0.52, "Pt 5d": 0.11, "Sb 5s": 0.004, "Sb 5p": 0.054}}, "structure": {"cell": {"a": 4.092, "b": 3.901, "c": 10.649}, "sites": [["Sc", "2a", 0, 0, 0], ["Sc", "2b", 0.5, 0, 0.2928], ["Pt", "2a", 0, 0, 0.7529], ["Sb", "2b", 0.5, 0, 0.5715]], "relaxed_in": "r²SCAN", "starting_structure": "a calculated one from the Alexandria database"}, "ground_state": {"method": "r²SCAN", "program": "our DFT code", "energy_above_hull_meV_per_atom": 83, "magnetic_order": "none"}, "notes_on_the_results": {"notes": ["Within 1.5 eV of the Fermi level the density of states, per eV and atom and averaged over about 0.1 eV, is highest (1.21) at +0.50 eV. It stays above half of that from +0.23 to +1.38 eV. Within 1.5 eV of the Fermi level it is lowest (0.25) at −0.45 eV."]}, "run_times": {"this_property": ["Our DFT code, r²SCAN single point with density of states (4 atoms, 900 k-points, 5,184-point k-mesh for the density of states): 21 s on 16 vCPUs (AMD EPYC)."]}}